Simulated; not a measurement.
{"formula": "Ca2PdPt4Ge3", "space_group": "P-4m2", "property": "plasma frequency and Fermi velocity", "method": {"name": "r²SCAN", "program": "The DFT code and BoltzTraP2 26.3.1", "known_error": "In our tests on 28 metals, its plasma frequencies missed the measured ones by 13% in the median and were mostly too high, most of all in the magnets Fe and FeSn, at 1.7 and 2.6 times the measured."}, "notes": ["BoltzTraP2 interpolated the bands from 693 irreducible k-points. The sums over the Fermi surface are at 300 K, without spin–orbit coupling. The plasma frequency is Drude's, unscreened. All electrons are taken to have one mean free path λ, which isn't calculated. Correlations that make electrons heavier are left out."], "values": {"plasma_frequency_eV": 3.54, "rms_fermi_velocity_1e5_m_per_s": 4.65, "resistivity_times_mean_free_path_1e-16_ohm_m2": 19.8, "lowest_plasma_frequency_eV": 2.92, "highest_plasma_frequency_eV": 3.81, "resistivity_times_mean_free_path_along_best_axis_1e-16_ohm_m2": 16.7, "resistivity_times_mean_free_path_along_worst_axis_1e-16_ohm_m2": 31.3}, "structure": {"cell": {"a": 4.077, "c": 11.124}, "sites": [["Ca", "2g", 0, 0.5, 0.2428], ["Pd", "1a", 0, 0, 0], ["Pt", "1c", 0.5, 0.5, 0.5], ["Pt", "1d", 0, 0, 0.5], ["Pt", "2g", 0, 0.5, 0.8481], ["Ge", "1b", 0.5, 0.5, 0], ["Ge", "2g", 0, 0.5, 0.6343]], "relaxed_in": "r²SCAN", "starting_structure": "a calculated one from the Alexandria database"}, "ground_state": {"method": "r²SCAN", "program": "dft", "energy_above_hull_meV_per_atom": 50, "magnetic_order": "none"}, "notes_on_the_results": {"notes": ["The plasma frequency is 3.81 eV in the ab plane and 2.92 along c, with a root mean square of 3.54. On their own k-mesh, these sums have 0.41 states per eV and atom at the Fermi level.", "The resistivity times λ is 16.7 × 10⁻¹⁶ Ω m² in the ab plane and 31.3 along c, with a harmonic mean of 19.8."]}, "run_times": {"this_property": ["r²SCAN single point with band energies (10 atoms, 256 k-points, bands at 50 k-points): 26 s on 4 vCPUs (AMD EPYC).", "r²SCAN single point with band energies, 6 runs (10 atoms, 256 k-points): from 17 s (bands at 115 k-points) to 40 s (bands at 288 k-points) on 16 vCPUs (AMD EPYC), summing to 2.9 min.", "BoltzTraP2, band interpolation and Boltzmann transport, 4 runs (10 atoms, 7 bands): from 3 s (50 irreducible k-points) to 7 s (693 irreducible k-points) on 4 vCPUs (Intel Xeon), summing to 19 s.", "Together these used 50 vCPU-minutes."]}}